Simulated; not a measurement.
{"formula": "Ca2MgCu3As4", "space_group": "P-4m2", "property": "plasma frequency and Fermi velocity", "method": {"name": "r²SCAN", "program": "The DFT code and BoltzTraP2 26.3.1", "known_error": "In our tests on 28 metals, its plasma frequencies missed the measured ones by 13% in the median and were mostly too high, most of all in the magnets Fe and FeSn, at 1.7 and 2.6 times the measured."}, "notes": ["BoltzTraP2 interpolated the bands from 4752 irreducible k-points. The sums over the Fermi surface are at 300 K, without spin–orbit coupling. The plasma frequency is Drude's, unscreened. All electrons are taken to have one mean free path λ, which isn't calculated. Correlations that make electrons heavier are left out."], "structure": {"cell": {"a": 4.245, "c": 10.361}, "sites": [["Ca", "2g", 0, 0.5, 0.2674], ["Mg", "1a", 0, 0, 0], ["Cu", "1b", 0.5, 0.5, 0], ["Cu", "2g", 0, 0.5, 0.6236], ["As", "1c", 0.5, 0.5, 0.5], ["As", "1d", 0, 0, 0.5], ["As", "2g", 0, 0.5, 0.8539]], "relaxed_in": "r²SCAN", "starting_structure": "a calculated one from the Alexandria database"}, "values": {"plasma_frequency_eV": 4.55, "rms_fermi_velocity_1e5_m_per_s": 10.6, "resistivity_times_mean_free_path_1e-16_ohm_m2": 27.7, "lowest_plasma_frequency_eV": 0.5, "highest_plasma_frequency_eV": 5.57, "resistivity_times_mean_free_path_along_best_axis_1e-16_ohm_m2": 18.6, "resistivity_times_mean_free_path_along_worst_axis_1e-16_ohm_m2": null}, "ground_state": {"method": "r²SCAN", "program": "dft", "energy_above_hull_meV_per_atom": 58, "magnetic_order": "none"}, "notes_on_the_results": {"notes": ["The plasma frequency is 5.57 eV in the ab plane and 0.50 along c, with a root mean square of 4.55. On their own k-mesh, these sums have 0.13 states per eV and atom at the Fermi level.", "The resistivity times λ is 18.6 × 10⁻¹⁶ Ω m² in the ab plane and 1100 along c, with a harmonic mean of 27.7. A product of over 999 isn't given as a value, since it is only rough, and the k-mesh's noise can make it far too low."]}, "run_times": {"this_property": ["r²SCAN single point with band energies (10 atoms, 256 k-points, bands at 50 k-points): 29 s on 4 vCPUs (AMD EPYC).", "r²SCAN single point with band energies, 14 runs (10 atoms, 256 k-points): from 16 s (bands at 126 k-points) to 46 s (bands at 1,188 k-points) on 16 vCPUs (AMD EPYC), summing to 7.8 min.", "BoltzTraP2, band interpolation and Boltzmann transport, 5 runs (10 atoms, 5 bands): from 7 s (50 irreducible k-points) to 43 s (1,768 irreducible k-points) on 4 vCPUs (AMD EPYC), summing to 77 s.", "BoltzTraP2, band interpolation and Boltzmann transport (10 atoms, 5 bands, 4,752 irreducible k-points): 1.9 min on 32 vCPUs (AMD EPYC).", "Together these used 3.2 vCPU-hours."]}}